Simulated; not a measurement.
{"reaction": "[WCl5]2 → 2 WCl5", "what": "Splitting the dimer of tungsten pentachloride, in the gas", "about": "Each species is calculated as one uncharged molecule in vacuum, in its lowest form found, whatever its form in a real solid, liquid or vapour. Molecules are chosen to fill series, and some have never been made.", "series": ["Splitting the dimer of MCl5, in the gas", "Splitting the dimer of WZ5, in the gas"], "method": {"program": "The DFT code, in Gaussian basis sets, with all electrons and scalar relativity (X2C).", "structures": "Shapes, conformers and spins were searched with the learned potential OrbMol-v2. The lowest few of each spin were then relaxed in PBE0-D3(BJ), which also gave the harmonic vibrations. That used x2c-TZVPPall on C and H, and the energies' basis on other atoms.", "energies": "Single points on those structures, each with a search for lower electronic states, in x2c-TZVPPall (quadruple zeta from K on) with added diffuse functions, and with no counterpoise correction. Open shells are unrestricted, and so is a singlet where that lowers it. Each species has the spin that is lowest in ωB97M-V, which is the main method. ωB97M(2) is a double hybrid. Its second-order term can fail badly for a partly filled d shell, above all in the first row.", "CCSD(T)": "On restricted Hartree–Fock orbitals, in x2c-TZVPPall, plus MP2's change on going to x2c-QZVPPall with added diffuse functions. Hf to Hg instead have cc-pwCVTZ-PP and cc-pwCVQZ-PP, with core potentials. The valence is correlated, with any shells just under it, and the rest is frozen. It isn't extrapolated to a complete basis.", "thermal_terms": "An ideal gas at 1 bar, of rigid rotors with PBE0-D3(BJ)'s unscaled harmonic vibrations. The entropy of modes under about 100 cm⁻¹ is damped by Grimme's formula. Only one conformer counts, so entropies and free energies of floppy molecules are rough. All the methods share these terms, and the spin–orbit shift.", "charges_and_bond_orders": "Intrinsic charges and spin populations come from the DFT code's own form of intrinsic atomic orbitals, and bond orders are Wiberg–Mayer indices in similar orbitals.", "spin_orbit_coupling": "Its shift is that of self-consistent two-component PBE0, in a triple-zeta basis with spin–orbit core potentials on heavy atoms. A light degenerate radical has its first-order lowering instead, and a free F, Cl or Br atom has its hydride's shift plus that lowering (an atom's from the DFT code's built-in PBE atom)."}, "check_against_measurements": "This reaction counts as unchecked, as the check had too few cases like it. On 20 measured enthalpies of splitting dimers (halides of Li, Na, K, Al, Ga, In, Sn and Fe, and Al2Me6), ωB97M-V is off by a mean of 5 kJ/mol (3.1%), and passes the marks that were set beforehand.", "check_of_the_search": "Of 139 random reactions that were searched again, with 2.5 times the effort and other random starts, 0 of 263 species and 2 of 32 saddles came out over 4 kJ/mol lower. The largest fall in a barrier was 41 kJ/mol (13%). The reaction enthalpies moved by a mean of 0.1 kJ/mol (0.04%). That leaves out 1 whose repeat hadn't ended.", "doubts": ["WCl5 has a degenerate ground state, whose spin–orbit lowering (about 13 kJ/mol to first order) is treated only roughly, and may be missed in part or wholly. Every method shares that error.", "Some of these results are doubtful; see the notes after them."], "products_less_reactants": {"enthalpy_at_298_K_kJ_per_mol": {"ωB97M-V": 71.5, "PBE0-D3(BJ)": 72.0, "r²SCAN-D4": 64.4, "ωB97M(2)": 87.2, "CCSD(T)": 77.2}, "agreement": "The 5 values agree on its sign. They span 23 kJ/mol, or 32% of ωB97M-V's.", "its_parts_kJ_per_mol": {"ωB97M-V electronic energy": 84.7, "spin–orbit shift": -8.3, "PBE0-D3(BJ) zero-point energy": -4.3, "heating to 298 K": -0.7}, "PBE0-D3(BJ)_entropy_at_298_K_J_per_mol_K": 199, "ωB97M-V_Gibbs_energy_at_1_bar_kJ_per_mol": {"298 K": 12, "500 K": -29, "700 K": -68}, "D3(BJ)_dispersion's_part_of_PBE0's_value_kJ_per_mol": 40.8}, "ceilings_on_the_rate": {"method": "A rough ceiling, as no path was searched: the equilibrium constant, times the rate at which the two products would rejoin if every collision of hard spheres 5 Å across did so, and at most kT/h. A barrier to rejoining, a change of spin or the need to line up makes the real rate lower, perhaps by powers of ten. It's the forward rate alone, in the high-pressure limit, so a small molecule at a reactor's pressure can be far slower, and a surface far faster. The rates aren't checked against measurements, and an error of 10 kJ/mol changes one 8-fold at 300 °C. The methods share their entropies, whose error can be tenfold too, and isn't in the spread.", "200 °C": {"log10_of_the_rate_per_s": {"ωB97M-V": 11.7, "PBE0-D3(BJ)": 11.7, "r²SCAN-D4": 12.5, "ωB97M(2)": 10.0, "CCSD(T)": 11.1}, "spread_across_methods_in_powers_of_ten": 2.5, "in_ωB97M-V": {"set_by": "the products' parting", "ΔH_kJ_per_mol": 69, "log10_of_the_prefactor_of_exp(−ΔH/RT)_per_s": 19.3}}, "300 °C": {"log10_of_the_rate_per_s": {"ωB97M-V": 13.0, "PBE0-D3(BJ)": 13.0, "r²SCAN-D4": 13.1, "ωB97M(2)": 11.6, "CCSD(T)": 12.5}, "spread_across_methods_in_powers_of_ten": 1.5, "at the cap that kT/h sets": ["r²SCAN-D4"], "in_ωB97M-V": {"set_by": "the products' parting", "ΔH_kJ_per_mol": 67, "log10_of_the_prefactor_of_exp(−ΔH/RT)_per_s": 19.2}}, "400 °C": {"log10_of_the_rate_per_s": {"ωB97M-V": 13.1, "PBE0-D3(BJ)": 13.1, "r²SCAN-D4": 13.1, "ωB97M(2)": 12.7, "CCSD(T)": 13.1}, "spread_across_methods_in_powers_of_ten": 0.4, "at the cap that kT/h sets": ["ωB97M-V", "PBE0-D3(BJ)", "r²SCAN-D4", "CCSD(T)"]}}, "species": [{"species": "[WCl5]2", "name": "tungsten pentachloride dimer", "formula": "Cl10W2", "spin": "triplet", "⟨S²⟩_in_ωB97M-V": 2.01, "spins_tried": ["singlet", "triplet"], "electronic_energies_of_other_low_spins_over_this_one_kJ_per_mol": {"broken-symmetry singlet (a mixture of spins, with ⟨S²⟩ = 1.01 in ωB97M-V)": {"ωB97M-V": 1.0, "PBE0-D3(BJ)": 1.1, "r²SCAN-D4": 1.3, "ωB97M(2)": 0.8}}, "starts_relaxed": {"by the learned potential": 54, "by DFT, until clearly higher": 6}, "in_PBE0-D3(BJ)": {"bonds_to_the_centre": [{"ligand": "Cl", "count": 8, "distances_Å": {"W–Cl": 2.256}, "bond_order": 1.01, "relaxed_force_constant_N_per_m": 246, "ligand's_intrinsic_charge_e": -0.21}, {"ligand": "Cl", "count": 2, "binds": "bridging", "distances_Å": {"W–Cl": [2.515, 2.515]}, "sum_of_those_bonds'_orders": 0.88, "ligand's_intrinsic_charge_e": -0.32}], "angles_degrees": {"Cl–W–Cl": [82, 85, 91, 94, 95, 168, 173]}, "distance_between_the_centres_Å": 3.8, "bond_order_between_the_centres": 0.0, "centre's_charge_e": {"intrinsic": 1.22, "Bader": 2.34}, "centre's_intrinsic_spin_population": 0.87, "dipole_moment_D": 0.0, "highest_filled_level_eV": -7.28, "orbital_gap_eV": 2.42, "zero_point_energy_kJ_per_mol": 38.3, "entropy_at_298_K_J_per_mol_K": 614, "strongest_harmonic_infrared_bands_[cm⁻¹,km/mol]": [[149, 29], [247, 113], [368, 142], [390, 135], [405, 294]], "atoms_Å": "W 0.000 0.000 0.000; Cl 1.464 1.215 1.212; Cl -1.593 1.910 0.377; Cl -1.774 -1.071 -0.892; Cl 0.668 0.869 -1.973; Cl 1.347 -1.807 -0.110; W -2.514 1.170 2.598; Cl -3.978 -0.045 1.386; Cl -0.921 -0.739 2.221; Cl -0.740 2.241 3.490; Cl -3.182 0.301 4.571; Cl -3.861 2.978 2.708"}}, {"species": "WCl5", "name": "tungsten pentachloride", "formula": "Cl5W", "spin": "doublet", "⟨S²⟩_in_ωB97M-V": 0.755, "starts_relaxed": {"by the learned potential": 16, "by DFT, until clearly higher": 6}, "in_PBE0-D3(BJ)": {"bonds_to_the_centre": [{"ligand": "Cl", "count": 2, "distances_Å": {"W–Cl": 2.3}, "bond_order": 0.88, "relaxed_force_constant_N_per_m": 226, "ligand's_intrinsic_charge_e": -0.32}, {"ligand": "Cl", "count": 2, "distances_Å": {"W–Cl": 2.233}, "bond_order": 1.04, "relaxed_force_constant_N_per_m": 250, "ligand's_intrinsic_charge_e": -0.21}, {"ligand": "Cl", "count": 1, "distances_Å": {"W–Cl": 2.219}, "bond_order": 1.07, "relaxed_force_constant_N_per_m": 264, "ligand's_intrinsic_charge_e": -0.18}], "angles_degrees": {"Cl–W–Cl": [89, 91, 116, 122, 177]}, "centre's_charge_e": {"intrinsic": 1.24, "Bader": 2.3}, "centre's_intrinsic_spin_population": 0.86, "dipole_moment_D": 0.67, "highest_filled_level_eV": -6.97, "orbital_gap_eV": 2.32, "zero_point_energy_kJ_per_mol": 17.0, "entropy_at_298_K_J_per_mol_K": 407, "strongest_harmonic_infrared_bands_[cm⁻¹,km/mol]": [[120, 22], [369, 156], [397, 149], [417, 9], [426, 81]], "atoms_Å": "W 0.000 0.000 0.000; Cl 0.737 0.326 -2.154; Cl -2.106 0.159 -0.725; Cl -0.787 -0.233 2.148; Cl 1.057 -1.947 0.122; Cl 0.979 1.917 0.596"}}], "notes_on_the_results": {"doubts": ["In ωB97M-V the broken-symmetry singlet (a mixture of spins, with ⟨S²⟩ = 1.01 in ωB97M-V) of [WCl5]2 is only 1 kJ/mol higher, which is too little to be sure of its spin."], "remarks": ["The dimer is bridged by 2 Cl."]}, "run_times": ["search over shapes, conformers and spins, with the learned potential OrbMol-v2, 2 runs (6 to 12 atoms): 15 to 116 s each on 4 vCPUs (AMD EPYC).", "PBE0-D3(BJ) relaxations and vibrations, in the DFT code (12 atoms): 3,005 s on 32 vCPUs (AMD EPYC).", "single points in four functionals, with PBE0's charges and bond orders, in the DFT code, 2 runs (12 atoms): 486 to 653 s each on 16 vCPUs (AMD EPYC).", "PBE0-D3(BJ) relaxations and vibrations, in the DFT code (6 atoms): 1,772 s on 4 vCPUs (AMD EPYC).", "single points in four functionals, with PBE0's charges and bond orders, in the DFT code (6 atoms): 186 s on 4 vCPUs (AMD EPYC).", "PBE0 single points without and with spin–orbit coupling, in the DFT code (12 atoms): 757 s on 8 vCPUs (AMD EPYC).", "CCSD(T) in a triple-zeta basis, and MP2 in a quadruple-zeta one, in the DFT code (12 atoms): 274 s on one H200.", "PBE0 single points without and with spin–orbit coupling, in the DFT code (6 atoms): 89 s on 4 vCPUs (AMD EPYC).", "CCSD(T) in a triple-zeta basis, and MP2 in a quadruple-zeta one, in the DFT code (6 atoms): 639 s on 16 vCPUs (AMD EPYC)."]}